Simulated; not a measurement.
{"formula": "GdHoCu2O2S2", "space_group": "P4mm", "property": "magnetic ground state among collinear orders", "method": {"name": "r²SCAN", "program": "our DFT code", "known_error": "On compounds whose moments are Gd's in our tests, it told rightly whether a magnet has a net moment or is an antiferromagnet in 74 of 88, and gave a net moment to 14 of the 68 antiferromagnets. Its competing phases and elements may have used any of our builds. Put on one zero, their energies agreed within 0.13 meV per atom in nine of ten, but about one magnetic run in fifty ended in another state."}, "notes": ["The moments are spins alone, and a site's is that within a sphere whose radius is about 0.4 of its atom's shortest bond.", "Ho is calculated as trivalent, with its 4f electrons held in the core, so their moment and levels are left out. Its PAW file is pslibrary's, regenerated with an added f projector that was set by agreement with VASP.", "The gap in r²SCAN is typically 20 to 30% too narrow, by our tests."], "caution": "Some of these results are doubtful; see the notes after them.", "structure": {"cell": {"a": 3.813, "c": 8.349}, "sites": [["Gd", "1a", 0, 0, 0], ["Ho", "1b", 0.5, 0.5, 0.277], ["Cu", "2c", 0.5, 0, 0.6379], ["O", "2c", 0.5, 0, 0.1442], ["S", "1a", 0, 0, 0.4665], ["S", "1b", 0.5, 0.5, 0.813]], "relaxed_in": "r²SCAN", "starting_structure": "a calculated one from the Open Quantum Materials Database"}, "values": {"magnetic_order_without_the_4f_moments_of_Ho": "antiferromagnetic", "kind_of_order_is_decided_in_this_method": true, "net_moment_without_the_4f_moments_of_Ho_μB_per_formula_unit": 0.0, "site_moments_without_the_4f_moments_of_Ho_μB": {"Gd": [6.84, -6.84]}, "list_of_orders": [{"order": "the ground state's order (spins opposed in all of the Gd–Gd pairs at 3.81 Å and none at 8.35 Å)", "energy_meV_per_magnetic_atom": -2.3}, {"order": "spins opposed in all of the Gd–Gd pairs at 3.81 Å and all at 8.35 Å", "energy_meV_per_magnetic_atom": -2.3}, {"order": "spins opposed in half of the Gd–Gd pairs at 3.81 Å and all at 8.35 Å", "energy_meV_per_magnetic_atom": -1.1}, {"order": "spins opposed in half of the Gd–Gd pairs at 3.81 Å and none at 8.35 Å", "energy_meV_per_magnetic_atom": -1.1}, {"order": "parallel spins", "energy_meV_per_magnetic_atom": 0}]}, "ground_state": {"method": "r²SCAN", "program": "our DFT code", "energy_above_hull_meV_per_atom": 28}, "notes_on_the_results": {"notes": ["By their coarse meshes of k-points, the list's energies can be several meV off.", "Spins are opposed in all of the Gd–Gd pairs at 3.81 Å and in none at 5.39 Å. The spins form alternating (110) layers, 2.7 Å apart.", "This is the lowest state found from six collinear starts. The list's distances and energies, per Gd, are from rougher runs with fewer k-points, on the structure relaxed from parallel spins. With the full k-points, and relaxed only where that promised a gain, this state lies 2.3 meV per Gd below parallel spins. Relaxing this order promised next to no gain, so its structure is the one to which the parallel start relaxed. The list leaves out further states, from 0.0 up."]}}